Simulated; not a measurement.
{"formula": "SrCa3Te4", "space_group": "Cmmm", "property": "point defect", "of": {"defect": "Li on Sr's site"}, "method": {"name": "DD-RSH-CAM supercell at one k-point, with the atoms held where r²SCAN+rVV10 left them after a search in PBEsol, and corrected for its size", "program": "VASP 6.6.1, with our DFT code for the band gap and the permittivities, and pydefect 0.10.1 for the correction", "known_error": "Four deep acceptors' levels were 0.4 to 1.2 eV deeper than measured."}, "notes": ["Charges from +3 to −1 were calculated, in a supercell of 48 atoms whose images lie 12.0 Å apart. There, at one mean-value k-point, away from Γ, VASP relaxed 15 defect structures with PBEsol, and then, with r²SCAN+rVV10, the best at each charge that the defect held. A relaxation stops, often at its first step in the second functional, once it is predicted to gain under 4 meV more in the first or 8 meV in the second, and that gain is counted. One that runs out of steps may have up to 50 meV left. The size correction (after Kumagai and Oba) uses a static permittivity of 11.2.", "The remaining notes are on the crystal's structure and ground state.", "The gap in r²SCAN+rVV10 is typically 20 to 30% too narrow, by our tests.", "With spin–orbit coupling a gap in r²SCAN+rVV10 is usually too narrow, so it needn't be nearer the real one than the gap without."], "caution": "Some of these results are doubtful; see the notes after them.", "values": {"stable_charges": null, "transition_levels": null}, "structure": {"cell": {"a": 9.095, "b": 12.858, "c": 4.545}, "sites": [["Sr", "2a", 0, 0, 0], ["Ca", "2b", 0.5, 0, 0], ["Ca", "4f", 0.25, 0.25, 0.5], ["Te", "4h", 0.2586, 0, 0.5], ["Te", "4i", 0, 0.2543, 0]], "relaxed_in": "r²SCAN+rVV10", "starting_structure": "a calculated one from the Alexandria database"}, "ground_state": {"method": "r²SCAN+rVV10", "program": "our DFT code", "energy_above_hull_meV_per_atom": 9, "magnetic_order": "none"}, "notes_on_the_results": {"notes": ["VASP then ran DD-RSH-CAM on two of the defect's structures and on the perfect cell, with the atoms held. Those are the states that were stable in r²SCAN or might become so, and the hybrid hasn't tested any other charge. The valence-band top is the perfect cell's highest level, moved by r²SCAN's step from its k-point to the true top, and the gap of 2.8 eV is DD-RSH-CAM's by our DFT code. These values leave out spin–orbit coupling, which narrows the ground state's gap by 0.27 eV. DD-RSH-CAM's share of exact exchange falls from 100% at short range to 17% at long range, which is the inverse of the crystal's electronic permittivity, and is half way between at 0.4 Å.", "Its levels in DD-RSH-CAM aren't settled, since at a charge of 0 a carrier has a wide orbital, which in so small a cell gains up to 0.3 eV too much by exchange with itself.", "Counting from the valence-band top, the study from r²SCAN+rVV10's energies, in HSE06's gap of 2.3 eV, has (0/−1) at 0.16 eV. That puts (0/−1) 2.15 eV below HSE06's conduction-band bottom. That study's energy at a charge of 0 isn't plain r²SCAN's, whose self-interaction tends to spread a carrier. The trapped hole's energy is taken from its orbital, as calculated in the same structure without that carrier.", "These further numbers aren't settled. By DD-RSH-CAM's own states, at 0 and −1, (0/−1) lies 0.17 eV above the valence-band top. The energy of so spread a hole depends on the cell. At its one k-point, the perfect crystal's highest filled level lies 0.29 eV below the valence-band top, and the hole gains up to 0.27 eV by exchange with itself."]}, "run_times": {"this_property": ["Our DFT code, r²SCAN DFPT permittivity and Born charges with their ground state (8 atoms, 54 k-points, further k-points of its own for the field's response): 34 s on 16 vCPUs (AMD EPYC).", "Our DFT code, RPA@r²SCAN dielectric matrix at one q-point with its ground state (8 atoms, 2 k-points, 1,109 empty bands, 150 eV screening cutoff): 18 s on 16 vCPUs (Intel Xeon).", "Our DFT code, DD-RSH-CAM single point (8 atoms, 45 k-points): 82 s on 16 vCPUs (Intel Xeon).", "Our DFT code, DD-RSH-CAM's screened stand-in single point with band energies (8 atoms, 45 k-points, bands at 1 k-point): 40 s on 16 vCPUs (Intel Xeon).", "Our DFT code, r²SCAN single point, 2 runs (8 atoms): 9 s (32 k-points) and 18 s (128 k-points) on 4 vCPUs (AMD EPYC).", "Our DFT code, r²SCAN single point with band energies, 2 runs (8 atoms, 32 k-points): 10 s (bands at 15 k-points) and 16 s (bands at 63 k-points) on 4 vCPUs (AMD EPYC).", "Our DFT code, HSE06 single point with band energies (8 atoms, 45 k-points, bands at 1 k-point): 47 s on 16 vCPUs (Intel Xeon).", "Our DFT code, r²SCAN single point with band energies (8 atoms, 105 k-points, bands at 4 k-points): 10 s on 4 vCPUs (Intel Xeon).", "Our DFT code, r²SCAN DFPT Γ-point phonons, permittivity and Born charges with their ground state (8 atoms, 54 k-points, further k-points of its own for the field's response): 1.9 min on 16 vCPUs (Intel Xeon).", "pydefect, finite-size charge corrections, 24 runs: 1 to 5 s each on 4 vCPUs, summing to 47 s.", "Its runs, timed or not, include those on the perfect crystal, and the semilocal search for the defect's structures."]}}